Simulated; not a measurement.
{"formula": "Y2(CO3)3", "space_group": "I2_13", "property": "point defect", "of": {"defect": "Zr on Y's site"}, "method": {"name": "r²SCAN supercell at one k-point, searched from several starting structures in PBEsol, corrected for its size, and set against HSE06's band edges", "program": "VASP 6.6.1, with our DFT code for the band edges and the permittivity, and pydefect 0.10.1 for the correction"}, "notes": ["Each charge's spin was chosen at a k-point that splits degenerate levels, and in PBEsol unless another came close there, so a higher one may be the true one. Only the nearest neighbours are listed, so longer bonds may be left out.", "The remaining notes are on the crystal's structure and ground state.", "The gap in r²SCAN is typically 20 to 30% too narrow, by our tests."], "caution": "Some of these results are doubtful; see the notes after them.", "values": {"stable_charges": null, "transition_levels": null, "formation_energy_with_fermi_level_at_valence_band_top_eV": null, "formation_energy_with_fermi_level_in_mid_gap_eV": null}, "structure": {"cell": {"a": 9.12}, "sites": [["Y", "8a", 0.0281, 0.0281, 0.0281], ["C", "12b", 0.3371, 0, 0.25], ["O", "12b", 0.4778, 0, 0.25], ["O", "24c", 0.0032, 0.3723, 0.2694]], "relaxed_in": "r²SCAN", "starting_structure": "a guess, made by putting other elements into another crystal's structure, and relaxing or resizing it with learned potentials"}, "ground_state": {"method": "r²SCAN", "program": "our DFT code", "energy_above_hull_meV_per_atom": 0, "magnetic_order": "none"}, "notes_on_the_results": {"notes": ["Charges from +1 to −3 were calculated, in a supercell of 112 atoms whose images lie 12.9 Å apart. There, at one mean-value k-point, away from Γ, VASP relaxed 24 defect structures with PBEsol, and then, with r²SCAN, the best at each charge that the defect held. A relaxation stops, often at its first step in the second functional, once it is predicted to gain under 4 meV more in the first or 8 meV in the second, and that gain is counted. One that runs out of steps may have up to 50 meV left. The size correction (after Kumagai and Oba) uses a static permittivity of 7.4.", "The band edges are HSE06's, by our DFT code, 7.7 eV apart. Aligned by the mean electrostatic potential, HSE06's valence-band top lies 0.86 eV below r²SCAN's, and its conduction-band bottom 0.44 eV above r²SCAN's, whose gap is 6.43 eV with the supercell's settings. Unless it is said below, a deep level stays put while those edges move, so its depth changes by that edge's shift.", "The defect's levels aren't settled, since at a charge of −3 a run didn't finish or didn't settle.", "The study goes on without counting those runs of the defect, so none of the numbers below is settled. As the Fermi level rises through the gap, the defect's charge goes from +1 to 0, then −2, then −3. (+1/0) lies 5.65 eV above the valence-band top and 2.08 eV below the conduction-band bottom. (0/−2) lies 6.29 eV above the valence-band top and 1.44 eV below the conduction-band bottom. It takes more than one electron at once (negative U), and there the charge −1 lies 0.49 eV higher. (−2/−3) lies 7.68 eV above the valence-band top and 0.05 eV below the conduction-band bottom. A missing state could only deepen the donor level.", "At a charge of +1, it has 9 O at 2.25 to 2.30 Å and 3 C at 2.69 Å, where Y had 9 O at 2.35 to 2.55 Å and 3 C at 2.83 Å. At a charge of 0, with one unpaired electron and 85% of the atoms' spin on one Zr, it has 8 O at 2.23 to 2.52 Å and 2 C at 2.74 to 2.79 Å, where Y had 9 O at 2.35 to 2.55 Å and 3 C at 2.83 Å (of which 1 C is now 3.06 Å away and 1 O is now 3.13 Å away), and lies 0.3 Å off the site. At a charge of −2, with one unpaired electron and 72% of the atoms' spin on one Zr, it has 6 O at 2.16 to 2.49 Å and 2 C at 2.23 to 2.95 Å, where Y had 9 O at 2.35 to 2.55 Å and 3 C at 2.83 Å (of which 2 C are now 3.13 to 3.30 Å away and 3 O are now 2.97 to 3.38 Å away), and lies 0.8 Å off the site, and one O atom has moved 1.0 Å off its site. At a charge of −3, it has 6 O at 2.02 to 2.30 Å and 2 C at 2.27 to 3.02 Å, where Y had 9 O at 2.35 to 2.55 Å and 3 C at 2.83 Å (of which 2 C are now 3.14 to 3.30 Å away and 3 O are now 3.13 to 3.63 Å away), and lies 0.9 Å off the site, and one C atom has moved 0.8 Å off its site.", "Formation energy, not settled: 0.84 eV with the Fermi level in mid-gap (−3.02 eV at the valence-band top and −0.31 eV at the conduction-band bottom), under the conditions of growth that favour the defect most, with chemical potentials, counted from the elements at 0 K, of −7.13 eV for Zr and −7.82 eV for Y, in equilibrium with elemental C, solid CO₂ from the Materials Project and solid ZrO₂ from the Materials Project. Where the energy is below zero, the defect would form until it had moved the Fermi level.", "At a charge of 0 the defect can capture a hole from the valence-band top, which frees 5.65 eV. Its luminescence isn't settled, since its levels aren't, so these numbers are only for information. The atoms then move, by 6.3 amu^½ Å in mass-weighted distance, and give 1.38 eV to phonons, so the emission peaks at 4.27 eV. Of that relaxation, 0.44 eV is the correction for the cell's size, mostly for the ions' polarisation beyond it. The motion and its forces are only those within the cell. By the forces that set off that motion, the phonons' mean energy is 72 meV, and so the Huang–Rhys factor is 19. That makes the band 0.74 eV wide at half its height in the cold, and 0.79 eV at 300 K. The two states' parabolas cross 3.3 eV up, which is the classical barrier to capture without light. Any error in HSE06's gap passes into these energies.", "At a charge of −3 at least one starting structure didn't settle, or rearranged the whole cell, and is left out. Where Zr has a partly filled d or f shell, its levels are less sure, since r²SCAN misplaces such a shell. That near the conduction-band bottom, and at so high a charge, (−2/−3) may not lie in the gap at all, given the error of the correction for the cell's size."], "on_the_method": {"known_error": "Twenty donors' levels were 0.15 eV from measured ones on average, but the seven deeper than 0.1 eV were 0.4 off and the worst 1.4; formation energies were 0.5 eV off for Schottky and Frenkel pairs, nearly all in halides, and a like calculation of neutral oxygen vacancies was 0.8 eV off."}}, "run_times": {"this_property": ["Our DFT code, r²SCAN single point (28 atoms, 3×3×3 k-mesh): 11 s on 4 vCPUs (AMD EPYC).", "Our DFT code, HSE06 single point with band energies (28 atoms, 3×3×3 k-mesh, bands at 3 k-points): 75 s on 16 vCPUs (AMD EPYC).", "Our DFT code, r²SCAN single point with band energies (28 atoms, 4×4×4 k-mesh, bands at 4 k-points): 17 s on 4 vCPUs (AMD EPYC).", "Our DFT code, r²SCAN DFPT Γ-point phonons, permittivity and Born charges with their ground state (28 atoms, 3×3×3 k-mesh, further k-points of its own for the field's response): 43 s on 16 vCPUs (AMD EPYC).", "pydefect, finite-size charge corrections, 28 runs: 2 to 3 s each on 4 vCPUs, summing to 68 s.", "Its runs, timed or not, include those on the perfect crystal, and any on an element, but not those behind its hull of competing phases."]}}